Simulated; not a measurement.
{"what": "The least recoil energy that knocks H off a surface, as in sputtering and in the ion step of plasma atomic layer etching", "surface": "Si(110), with one H on each top Si atom", "kick": "It's given to the H atom, 25° from the outward normal, towards one azimuth that was drawn at random from those with no atom straight ahead.", "series": "Other records change the material, its ending, the modifier, its coverage, the kicked atoms or the angle.", "method": "Born–Oppenheimer molecular dynamics in plane-wave PAW DFT, with r²SCAN in VASP, a cutoff of 400 eV and no dipole correction. It has a shifted 2×2 mesh, Gaussian smearing of 0.08 eV, whose free energy it follows, and the PAW files H and Si.", "search": "The kicked atoms are given one common velocity, and the rest start still, at 0 K. Velocity Verlet moves them on VASP's forces, with no thermostat and a time step that keeps each move under about 0.1 Å. As bonds stretch, the electrons are solved again from spin-polarised starts, and a lower state is taken. A trial near the threshold then goes back to about where that state became the lower. The energy that it still gains is added to the outward motion of the kicked atoms and their ligands. A trial ends once the leading atom has turned back, or has come clear, with whatever it carries, by 2.5 Å more than the covalent radii's sum and at least 4 Å, or by 0.8 Å less once it's over the whole slab and pulled by under 0.2 eV/Å. One that does neither in 1.6 ps or 700 steps, or that nears the slab's next image, counts as not leaving. One that is clear counts as leaving if it has energy to spare. That is its kinetic energy along the normal, less the binding that remains and the numerical drift of the total energy, of which a hot molecule, or one with atoms that weren't kicked, is charged only its rise's share. The binding comes from the slab and the fragment calculated apart, each neutral and as it stands. Kicks are tried until one that takes it off and one that doesn't lie within 6%. That assumes that a stronger kick never does less, which can fail where the atom runs into others or can take them with it. Where that seemed likely, a weaker kick was tried too.", "limits": "This is one site and one direction, and counts only the first flight. What leaves is taken to be neutral, and the electrons stay in their lowest state that was found. Their total spin is free to change, which a real flight may be too quick for, and would then cost more. There are no vibrations, which would spread the threshold, and no spin–orbit coupling, which would lower it for a heavy open-shell atom. It isn't the ion energy at which sputtering begins, since an ion passes on only part of its energy, and that has to be turned outwards.", "check_against_measurements": "Three thresholds in r²SCAN were checked against electron-beam damage. A threshold's largest part is the energy to free an atom, which was checked by 24 elements' cohesive energies, without zero-point or spin–orbit terms. In r²SCAN those are a mean of 0.36 eV (6%) off, and the differences between elements 0.51 eV (25%), of which 94% have the right sign. The three thresholds meet the marks that were set beforehand, but those differences miss theirs, of 20%, so a comparison between elemental solids is rough. Its bonds to other elements weren't checked.", "slab": "H₂₄Si₆₀, over 125 Å². The slab was cut from the bulk crystal, with 5 atomic layers and an H-capped back. The lowest layer and its H are held. Its lattice is r²SCAN+rVV10's, from our DFT code. Its free atoms were relaxed in r²SCAN in VASP, to a largest force of 0.02 eV/Å.", "threshold_in_r²SCAN": {"eV": 3.67, "between_eV": [3.567, 3.763], "found": "as the middle of those two kicks, to within 2.7%", "the_H_leaves_just_above_it_as": "H", "ratio_to_the_frozen_removal_energy": 1.05}, "the_kicked_atoms": {"about": "In r²SCAN, before the kick. Bonds are judged by distance, up to 1.25 times the covalent radii's sum, but none is counted between a compound's cations, and only one for an H on a non-metal. Bader's charges scatter by about 0.1 e between like atoms, and divide a bond between the host's own atoms unreliably.", "kicked_mass_Da": 1.0, "depth_of_the_H_under_the_highest_atom_Å": 0.0, "bonds_to_the_rest_Å": {"H–Si": [1.49]}, "Bader_charges_e": {"the_kicked_H": -0.61, "mean_of_the_atoms_that_hold_it": {"Si": 0.54}}, "the_slab's_gap_on_these_k_points_eV": 2.1}, "frozen_removal_energy": {"about": "The energy to take the kicked atoms far away with every atom frozen, theirs and the slab's, as single points on the r²SCAN structure. The slab and the free atoms are each neutral, and each the lowest that a few starting spins led to. The other methods start from r²SCAN's electronic states, and only rVV10 has long-range dispersion. Nothing relaxes, so it's more than a desorption energy.", "eV": {"r²SCAN": 3.49, "r²SCAN+rVV10": 3.5, "PBEsol": 3.49, "RPBE": 3.33, "HSE06": 3.48}, "the_methods": "agree that it costs energy", "spread_eV": 0.17, "spread_%_of_r²SCAN's": 4.9, "moments_in_r²SCAN_μB": {"free H": 1, "the slab that is left": 1.0}}, "trials_in_r²SCAN": [{"kick_eV": 3.567, "outcome": "the H turned back", "after_fs": 32, "steps_calculated": 35, "highest_rise_Å": 1.66, "gained_by_changes_of_spin_state_eV": 0.02, "drift_of_the_total_energy_%_of_the_kick": -0.2}, {"kick_eV": 3.763, "outcome": "H leaves", "after_fs": 73, "steps_calculated": 76, "highest_rise_Å": 2.85, "kinetic_energy_along_the_normal_eV": 0.01, "binding_that_remains_eV": 0.01, "spare_eV": 0.0, "gained_by_changes_of_spin_state_eV": 0.03, "drift_of_the_total_energy_%_of_the_kick": -0.3}, {"kick_eV": 3.97, "outcome": "H leaves", "after_fs": 27, "steps_calculated": 46, "highest_rise_Å": 2.58, "kinetic_energy_along_the_normal_eV": 0.14, "binding_that_remains_eV": 0.03, "spare_eV": 0.12, "gained_by_changes_of_spin_state_eV": 0.03, "drift_of_the_total_energy_%_of_the_kick": -0.2}, {"kick_eV": 4.28, "outcome": "H leaves", "after_fs": 14, "steps_calculated": 29, "highest_rise_Å": 2.1, "kinetic_energy_along_the_normal_eV": 0.43, "binding_that_remains_eV": 0.1, "spare_eV": 0.33, "gained_by_changes_of_spin_state_eV": 0.01, "drift_of_the_total_energy_%_of_the_kick": -0.1}, {"kick_eV": 5.724, "outcome": "H leaves", "after_fs": 10, "steps_calculated": 28, "highest_rise_Å": 2.16, "kinetic_energy_along_the_normal_eV": 1.6, "binding_that_remains_eV": 0.1, "spare_eV": 1.51, "gained_by_changes_of_spin_state_eV": 0.01, "drift_of_the_total_energy_%_of_the_kick": -0.1}], "the_slowest_flight_that_left": {"about": "In r²SCAN, after the kick of 3.763 eV. The rise, the kinetic energy and the pull are along the normal, for the centre of mass of the kicked atoms with any ligands that hung on them, less any that have broken away. Their moment is that within the PAW spheres, which hold only part of it.", "columns": ["fs", "rise_Å", "kinetic_energy_eV", "the_cell's_potential_energy_eV", "pull_back_eV_per_Å", "moment_μB"], "rows": [[2.47, 0.56, 2.07, 1.08, 2.68, 0.0], [5.16, 1.0, 0.93, 2.3, 2.31, 0.0], [10.52, 1.51, 0.25, 3.1, 0.71, 0.32], [21.75, 2.01, 0.05, 3.44, 0.16, 0.37], [46.34, 2.51, 0.01, 3.52, 0.03, 0.38]], "hardest_pull_eV_per_Å": 2.69, "at_a_rise_of_Å": 0.64, "as_H_comes_clear": {"angle_from_the_normal_deg": 81, "kinetic_energy_of_its_sideways_motion_eV": 0.19, "kinetic_energy_of_the_slab_eV": 0.04, "largest_move_of_an_atom_of_the_slab_Å": 0.11}}, "least_energy_of_a_particle_that_could_give_the_kick": {"about": "By the kinematics of one elastic head-on collision, from the r²SCAN threshold. They hold only for one direct hit from behind the atom, as by an electron that has crossed a thin foil, and aren't thresholds for a plasma's ions.", "an_ion_eV": {"He": 5.7, "Ne": 20.2, "Ar": 38.2, "Kr": 78.0, "Xe": 121.0}, "an_electron_keV": 1.68}, "tests_of_the_method": {"The frozen removal energy in r²SCAN on a Γ-centred 3×3 mesh": {"eV": 3.49, "difference_eV": 0.0, "difference_%": 0.0}}, "structure": {"about": "In Å, with atoms counted from 0.", "cell": [[11.531, 0.0, 0.0], [0.0, 10.872, 0.0], [0.0, 0.0, 24.1]], "symbols": ["Si", "Si", "Si", "Si", "Si", "Si", "Si", "Si", "Si", "Si", "Si", "Si", "Si", "Si", "Si", "Si", "Si", "Si", "Si", "Si", "Si", "Si", "Si", "Si", "Si", "Si", "Si", "Si", "Si", "Si", "Si", "Si", "Si", "Si", "Si", "Si", "Si", "Si", "Si", "Si", "Si", "Si", "Si", "Si", "Si", "Si", "Si", "Si", "Si", "Si", "Si", "Si", "Si", "Si", "Si", "Si", "Si", "Si", "Si", "Si", "H", "H", "H", "H", "H", "H", "H", "H", "H", "H", "H", "H", "H", "H", "H", "H", "H", "H", "H", "H", "H", "H", "H", "H"], "positions": [[9.609, 4.077, 3.214], [9.609, 9.513, 3.214], [1.922, 4.077, 3.214], [1.922, 9.513, 3.214], [5.766, 4.077, 3.214], [5.766, 9.513, 3.214], [7.687, 0.0, 3.214], [7.687, 5.436, 3.214], [0.0, 0.0, 3.214], [0.0, 5.436, 3.214], [3.844, 0.0, 3.214], [3.844, 5.436, 3.214], [0.001, 6.794, 5.128], [0.0, 1.359, 5.127], [3.844, 6.794, 5.128], [3.844, 1.359, 5.128], [7.688, 6.794, 5.128], [7.688, 1.359, 5.128], [9.609, 2.718, 5.128], [9.609, 8.153, 5.128], [1.922, 2.717, 5.128], [1.923, 8.153, 5.128], [5.766, 2.718, 5.128], [5.766, 8.153, 5.128], [1.923, 9.512, 7.046], [1.923, 4.076, 7.047], [5.767, 9.512, 7.047], [5.766, 4.077, 7.047], [9.61, 9.513, 7.047], [9.61, 4.076, 7.048], [0.001, 5.435, 7.048], [0.001, -0.001, 7.044], [3.844, 5.435, 7.048], [3.844, -0.001, 7.047], [7.688, 5.435, 7.048], [7.689, 0.0, 7.048], [3.846, 1.358, 8.967], [3.844, 6.794, 8.967], [7.689, 1.359, 8.968], [7.689, 6.794, 8.968], [0.002, 1.357, 8.964], [0.001, 6.795, 8.968], [1.923, 8.155, 8.966], [1.924, 2.716, 8.966], [5.766, 8.153, 8.967], [5.767, 2.718, 8.967], [9.61, 8.154, 8.967], [9.612, 2.717, 8.968], [5.766, 4.085, 10.877], [5.766, 9.521, 10.877], [9.611, 4.085, 10.879], [9.61, 9.522, 10.879], [1.924, 4.083, 10.876], [1.923, 9.522, 10.877], [3.845, 10.863, 10.878], [3.845, 5.427, 10.878], [7.688, 10.863, 10.879], [7.689, 5.426, 10.879], [0.001, 10.864, 10.876], [0.003, 5.427, 10.878], [9.609, 3.203, 2.0], [9.609, 8.639, 2.0], [1.922, 3.203, 2.0], [1.922, 8.639, 2.0], [5.766, 3.203, 2.0], [5.766, 8.639, 2.0], [7.687, 0.874, 2.0], [7.687, 6.31, 2.0], [0.0, 0.874, 2.0], [0.0, 6.31, 2.0], [3.844, 0.874, 2.0], [3.844, 6.31, 2.0], [5.766, 3.211, 12.088], [5.766, 8.648, 12.089], [9.612, 3.214, 12.092], [9.613, 8.65, 12.092], [1.924, 3.212, 12.089], [1.923, 8.648, 12.088], [3.846, 0.864, 12.091], [3.841, 6.298, 12.091], [7.686, 0.863, 12.092], [7.69, 6.296, 12.093], [0.001, 0.872, 12.083], [0.005, 6.297, 12.092]], "held_atoms": [0, 1, 2, 3, 4, 5, 6, 7, 8, 9, 10, 11, 60, 61, 62, 63, 64, 65, 66, 67, 68, 69, 70, 71], "kicked_atoms": [72], "direction_of_the_kick": [0.422, 0.016, 0.906], "moves_of_over_0.2_Å_by_the_end_of_the_trial_at_3.763_eV": {"H 72": [3.54, 3.36, 2.85]}}, "run_times": ["r²SCAN relaxation in VASP (84 atoms): 414 s on 32 vCPUs (AMD EPYC).", "single point in VASP (r²SCAN), 8 runs (83 to 84 atoms): 140 to 537 s each on 32 vCPUs (AMD EPYC, Intel Xeon).", "single points of a free atom or molecule in VASP, in several spin states (r²SCAN) (1 atoms): 19 s on 16 vCPUs (Intel Xeon).", "a leg of a r²SCAN trajectory in VASP, 5 runs (84 atoms): 1,252 to 3,875 s each on 32 vCPUs (AMD EPYC, Intel Xeon).", "single points in VASP (r²SCAN, r²SCAN+rVV10, PBEsol, RPBE), 2 runs (83 to 84 atoms): 130 to 290 s each on 32 vCPUs (AMD EPYC, Intel Xeon).", "single points of a free atom or molecule in VASP, in several spin states (r²SCAN, r²SCAN+rVV10, PBEsol, RPBE) (1 atoms): 44 s on 16 vCPUs (Intel Xeon).", "r²SCAN single point in VASP, with Bader's charges by critic2 (84 atoms): 104 s on 32 vCPUs (AMD EPYC).", "single points in VASP (r²SCAN, HSE06), 2 runs (83 to 84 atoms): 703 to 1,343 s each on 32 vCPUs (AMD EPYC, Intel Xeon).", "single points of a free atom or molecule in VASP, in several spin states (r²SCAN, HSE06) (1 atoms): 64 s on 16 vCPUs (AMD EPYC)."]}